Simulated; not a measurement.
{"formula": "Tl2O3", "space_group": "Ia-3", "property": "relaxed structure and ground state", "method": {"name": "PBEsol", "program": "VASP 6.6.1", "in_general": "The crystal is relaxed with density functional theory in VASP, a plane-wave PAW code, using PBEsol, a GGA functional, with spin. DFT starts from a learned potential's guess (PET-MAD or PET-OMat) where that lies near the starting structure, and from the starting structure too where the guess goes far. A few collinear magnetic orders are tried wherever a moment survives, and the relaxation keeps the starting symmetry unless such an order lowers it. All this is at 0 K, for perfectly ordered crystals, without zero-point energy, spin–orbit coupling, a Hubbard U or long-range dispersion forces. VASP gives the energies, forces and stresses, and our own optimiser moves the atoms and the cell, with the stress corrected for the finite cutoff."}, "structure": {"cell": {"a": 10.607}, "sites": [["Tl", "8a", 0, 0, 0], ["Tl", "24d", 0.2834, 0, 0.25], ["O", "48e", 0.0959, 0.1385, 0.633]], "relaxed_in": "PBEsol", "starting_structure": "a measured one from the Crystallography Open Database", "before_relaxation": {"space_group": "Ia-3", "cell": {"a": 10.536}, "sites": [["Tl", "8a", 0, 0, 0], ["Tl", "24d", 0.2843, 0, 0.25], ["O", "48e", 0.1069, 0.1482, 0.6397]]}}, "values": {"volume_Å3_per_atom": 14.92, "density_g_per_cm3": 10.17, "formation_energy_eV_per_atom": -0.731, "band_gap_eV": 0.0, "magnetic_order": "none"}, "measured": ["Measured at an unlisted temperature: a = 10.536 Å (Berastegui et al., Solid State Sciences 6, 433, 2004; COD 1535188). The relaxed volume is 2.0% larger. In the measured cell, the relaxed fractional coordinates put every atom within 0.17 Å of its measured place. One Tl atom's 6 nearest O in the measured crystal lie at a mean of 2.42 Å, and in the relaxed one the same atoms lie at a mean of 2.28 Å. Either the calculation or the measurement may be at fault, since published coordinates are often much less sure than the cell."], "notes_on_the_results": {"notes": ["Relaxed Tl₂O₃: space group Ia-3, 40 atoms in the primitive cell, 14.92 Å³ per atom, 10.17 g/cm³", "Neighbours: Tl1 has 6 O at 2.28 Å [TlO₆ octahedron, angles 80 to 100°]. Tl2 has 6 O (2 at 2.23 and 4 at 2.31 Å). O has 4 Tl (1 at 2.23, 1 at 2.28 and 2 at 2.31 Å). The shortest Tl–Tl distance is 3.51 Å.", "DFT ends in this structure both from the starting structure and from a learned potential's guess.", "Formation energy: −0.731 eV per atom, from hcp Tl (space group P6_3/mmc) and O₂ molecules.", "Magnetism: no moments survive from a start with parallel spins.", "Band gap (PBEsol): none, or under 0.05 eV, as the valence and conduction bands touch or nearly do. The density of states at the Fermi level, averaged over about 0.1 eV, is 0.08 per eV per atom."]}, "run_times": {"this_calculation": ["The learned potential PET-MAD, first guess at the structure, which DFT may not use (40 atoms): 13 s on 4 vCPUs (Intel Xeon).", "VASP, PBEsol single point, 3 runs (40 atoms): from 2.0 min (2×2×2 k-mesh, spin-polarised, light settings) to 5.8 min (5×5×5 k-mesh) on 32 vCPUs (AMD EPYC), summing to 10 min.", "The learned potential PET-OMat, finite-difference Hessian to precondition DFT's relaxation, 2 runs (40 atoms): 9 to 10 s each on 4 vCPUs (AMD EPYC).", "VASP, PBEsol relaxation, 2 runs (40 atoms): 6.4 min (32 k-points, 3 steps) and 8.0 min (3×3×3 k-mesh, 5 steps) on 32 vCPUs (AMD EPYC).", "VASP, PBEsol single point with band energies (40 atoms, 5×5×5 k-mesh, bands at 21 k-points): 10 min on 32 vCPUs (AMD EPYC).", "Together these used 19 vCPU-hours."]}}